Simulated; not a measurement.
{"formula": "Ir2FeAl", "space_group": "P4/mmm", "property": "plasma frequency and Fermi velocity", "method": {"name": "r²SCAN", "program": "The DFT code and BoltzTraP2 26.3.1", "known_error": "In our tests on 28 metals, its plasma frequencies missed the measured ones by 13% in the median and were mostly too high, most of all in the magnets Fe and FeSn, at 1.7 and 2.6 times the measured."}, "notes": ["BoltzTraP2 interpolated the bands from 1152 irreducible k-points. The sums over the Fermi surface are at 300 K, without spin–orbit coupling. The plasma frequency is Drude's, unscreened. All electrons are taken to have one mean free path λ, which isn't calculated. Correlations that make electrons heavier are left out.", "These are the figures of the magnetic order that is given, and can change much with that order.", "The remaining notes are on the crystal's structure and ground state.", "r²SCAN can give a metal moments that are too large, or that the real one lacks, and can choose the wrong order."], "structure": {"cell": {"a": 4.261, "c": 2.958}, "sites": [["Ir", "2e", 0, 0.5, 0.5], ["Fe", "1a", 0, 0, 0], ["Al", "1c", 0.5, 0.5, 0]], "relaxed_in": "r²SCAN", "starting_structure": "a calculated one from the Alexandria database"}, "values": {"plasma_frequency_eV": 2.15, "rms_fermi_velocity_1e5_m_per_s": 2.4, "resistivity_times_mean_free_path_1e-16_ohm_m2": 34.8, "lowest_plasma_frequency_eV": 0.7, "highest_plasma_frequency_eV": 2.59, "resistivity_times_mean_free_path_along_best_axis_1e-16_ohm_m2": 25.0, "resistivity_times_mean_free_path_along_worst_axis_1e-16_ohm_m2": 159}, "ground_state": {"method": "r²SCAN", "program": "dft", "energy_above_hull_meV_per_atom": 0, "magnetic_order": "antiferromagnetic"}, "notes_on_the_results": {"notes": ["The plasma frequency is 2.59 eV in the ab plane and 0.70 along c, with a root mean square of 2.15. On their own k-mesh, these sums have 0.41 states per eV and atom at the Fermi level.", "The resistivity times λ is 25.0 × 10⁻¹⁶ Ω m² in the ab plane and 159 along c, with a harmonic mean of 34.8.", "The remaining notes are on the crystal's structure and ground state.", "Spin–orbit coupling takes the ground state's density of states at the Fermi level from 0.36 to 0.20 per eV per atom."]}, "run_times": {"this_property": ["r²SCAN single point with band energies, 8 runs (8 atoms, 768 k-points, spin-polarised): from 8 s (bands at 75 k-points) to 21 s (bands at 320 k-points) on 16 vCPUs (AMD EPYC), summing to 2.0 min.", "BoltzTraP2, band interpolation and Boltzmann transport, 4 runs (8 atoms, 16 bands): from 7 s (75 irreducible k-points) to 22 s (1,152 irreducible k-points) on 4 vCPUs (AMD EPYC), summing to 48 s.", "Together these used 35 vCPU-minutes."]}}